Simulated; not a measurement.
{"film": "organosilicate glass (SiCOH) with CH₂ as a quarter of its bridges", "gas": "O₂", "method": "Plane-wave PAW DFT in VASP 6.6.1, at Γ, in fixed periodic cells with one neutral molecule or atom of the gas. The learned potential PET-MAD-S 1.6, with D3, proposed the sites and paths, and chose the optimiser's steps. It knows no spin, so it was shown N₂ in place of O₂. The search can therefore miss places where O₂ takes an electron from the film or reacts with it. Any structure here was then relaxed on r²SCAN+rVV10's own forces, with a cutoff of 400 eV and VASP's standard PAW datasets for most non-metals. Those settings also gave the vibrations, and leave multiple bonds such as N₂'s about 1% too long. Energies are single points at those structures, with more accurate datasets and a cutoff of 600 eV, in r²SCAN+rVV10, rev-vdW-DF2, PBE0-D3(BJ) and r²SCAN. The last lacks long-range dispersion, and any of them may prefer another site or path than the first's. O₂ is held in its triplet. Energies have no zero-point or thermal term, unless they say so.", "cells": "The film is modelled by 5 periodic cells, with no surface, which were chosen from 12 for a low energy and a wide gap. Each was built from chosen groups, with no dangling bond, by Wooten, Winer and Weaire's bond switching on our own rough springs, at a chosen 1.75 g/cm³, so its chemistry is assumed, and a deposited film has more defects. The learned potential PET-MAD-S 1.6 then relaxed each, with or without a brief anneal, and kept whichever of 50 or more local disturbances lowered it, and r²SCAN+rVV10 relaxed it to zero stress. This case tried 5 of them, with their atoms relaxed again in VASP.", "check_against_measurements": "This case has no verdict of its own. r²SCAN+rVV10's medians, with zero-point energy, were compared with measurements by marks that were set beforehand. For He, Ne, H₂, O₂, Ar and N₂ in plain, melt-quenched amorphous SiO₂ they're 0.07 eV from silica glass's heats of solution on average, and five bind too strongly. That passes the mark of 0.1 eV, but is 64% of their mean size, so it shows little more than that they're small. SiO₂ of ordinary density that was built by bond switching does the same.", "known_errors": "These are in r²SCAN+rVV10, with percentages of the values' mean size. A case's cells scatter by 0.12 eV (33%) on average, as a standard deviation, so a median of five is itself rough. In cells of 22 films, nearly all of light elements, eight k-points, relaxing at the final settings, or single points in a second code (our DFT code) each moved the value by at most 0.006 eV (under 2%) on average, as did eight copies of the cell with one molecule, in the learned potential. A harder search from another seed found a site more than 0.05 eV lower in 1 of 30 cells, by 0.38 eV (57% of that one).", "film_alone": {"atoms_in_a_cell": {"Si": 32, "C": 16, "O": 48, "H": 32}, "density_g_per_cm3": 1.84, "median_gap_at_Γ_eV": {"r²SCAN+rVV10": 5.43, "rev-vdW-DF2": 4.61, "PBE0-D3(BJ)": 7.08, "r²SCAN": 5.59}}, "definitions": "A cell's energy of solution is that of moving one molecule or atom from the vacuum to the lowest site found in that cell, and is negative where it binds. The gas has to stay whole, with no new covalent bond, though it may bind to a metal's ion, and H₂O, NH₃, HF and H₂ to any cation. The potential relaxed it from dozens of starts in each cell, and r²SCAN+rVV10 from the lowest few of those. A real film also has rare sites that cells so small lack, which could hold the first of a gas more tightly. The gas's vibrations are harmonic, with the film held. One whose force constant is negative or under 0.05 eV/Å² is listed as soft, and is raised to that wherever it's used. The film's strain energy is that of its atoms as they stand, with the gas taken away, minus the relaxed film's. Two of the film's atoms count as bonded up to 0.33 Å beyond their covalent radii's sum, but not a metal to a metal, Si or Ge, nor two cations that only share an edge. A bond is listed as broken or made only if their distance also changes by more than 0.5 Å.", "cells_with_a_value": 5, "free_gas_in_r²SCAN+rVV10": {"bonds_Å": [1.224], "wavenumbers_per_cm": [1640]}, "median_energy_of_solution_eV": {"r²SCAN+rVV10": -0.29, "rev-vdW-DF2": -0.25, "PBE0-D3(BJ)": -0.22, "r²SCAN": -0.09}, "methods_with_dispersion_agree": {"on_the_sign": true, "spread_eV": 0.07, "as_a_percent_of_r²SCAN+rVV10's": 24}, "r²SCAN+rVV10's_median_with_the_gas's_zero-point_energy_eV": -0.27, "by_cell": {"cell 1": {"energy_above_the_free_gas_eV": {"r²SCAN+rVV10": -0.29, "rev-vdW-DF2": -0.27, "PBE0-D3(BJ)": -0.23, "r²SCAN": -0.1}, "r²SCAN+rVV10": {"zero-point_energy_above_the_free_gas's_eV": 0.02, "gas's_wavenumbers_per_cm": [30, 40, 50, 60, 70, 1630], "gas's_bonds_Å": [1.225], "nearest_contacts_Å": "O···H 2.65, O···H 2.67, O···H 2.79, O···H 2.85, O···H 2.91, O···H 3.10", "gas's_Bader_charge": -0.02, "gas's_share_of_its_free_spin": 0.99, "from_its_centre_to_the_untouched_film's_nearest_atom_Å": 2.75, "film's_largest_move_Å": "H 0.07", "film's_strain_energy_eV": 0.0, "film's_bonds_changed": "none", "gas's_atoms_from_its_centre_Å": "O -0.03 0.19 -0.58; O 0.03 -0.19 0.58", "film's_atoms_within_4_Å_of_that_centre": "H -2.21 0.93 1.45; H 2.54 0.52 -1.75; H 0.01 1.99 2.51; H -0.63 -0.89 -3.08; H -0.28 -0.93 3.13; O -1.24 -3.00 -0.79; H 2.93 -0.87 1.44; O 2.52 1.94 1.28; H -2.79 -1.64 1.22; O 1.58 3.09 -0.91; O 0.13 -3.36 1.43; C -2.97 1.72 1.53; Si 2.88 2.41 -0.24; C 3.42 0.96 -1.26; O -2.68 2.36 -1.22; H 3.80 0.19 -0.57; Si -1.34 -3.54 0.74; H 1.68 -3.37 -1.07; Si -0.51 -3.22 -2.24"}}, "cell 2": {"energy_above_the_free_gas_eV": {"r²SCAN+rVV10": -0.29, "rev-vdW-DF2": -0.26, "PBE0-D3(BJ)": -0.22, "r²SCAN": -0.09}, "r²SCAN+rVV10": {"zero-point_energy_above_the_free_gas's_eV": 0.02, "gas's_wavenumbers_per_cm": [40, 50, 60, 70, 80, 1630], "gas's_bonds_Å": [1.224], "nearest_contacts_Å": "O···H 2.57, O···H 2.62, O···H 2.82, O···H 3.02, O···H 3.07, O···O 3.08", "gas's_Bader_charge": -0.02, "gas's_share_of_its_free_spin": 0.99, "from_its_centre_to_the_untouched_film's_nearest_atom_Å": 2.62, "film's_largest_move_Å": "H 0.13", "film's_strain_energy_eV": 0.0, "film's_bonds_changed": "none", "gas's_atoms_from_its_centre_Å": "O -0.10 -0.20 -0.57; O 0.10 0.20 0.57", "film's_atoms_within_4_Å_of_that_centre": "H 0.61 -2.64 0.09; H -1.84 -2.15 1.05; H 1.17 1.86 2.22; O 1.83 1.95 -1.63; H 1.76 -0.49 -2.67; H -1.46 -1.40 2.60; O -3.17 0.16 -1.17; O -2.38 2.40 0.01; O 3.08 -1.68 0.35; C -1.69 -2.36 2.12; C 0.94 -3.43 0.78; O 3.58 0.91 0.18; H -3.23 0.14 1.82; O -1.99 -1.46 -2.89; Si -3.30 1.77 -1.19; Si 3.20 2.20 -0.75; H -0.61 3.71 -1.24"}}, "cell 3": {"energy_above_the_free_gas_eV": {"r²SCAN+rVV10": -0.25, "rev-vdW-DF2": -0.22, "PBE0-D3(BJ)": -0.19, "r²SCAN": -0.08}, "r²SCAN+rVV10": {"zero-point_energy_above_the_free_gas's_eV": 0.02, "gas's_wavenumbers_per_cm": [40, 40, 60, 70, 80, 1640], "gas's_bonds_Å": [1.224], "nearest_contacts_Å": "O···H 2.76, O···H 2.84, O···H 2.91, O···H 2.92, O···H 2.97, O···H 3.03", "gas's_Bader_charge": -0.02, "gas's_share_of_its_free_spin": 0.99, "from_its_centre_to_the_untouched_film's_nearest_atom_Å": 2.69, "film's_largest_move_Å": "H 0.06", "film's_strain_energy_eV": 0.0, "film's_bonds_changed": "none", "gas's_atoms_from_its_centre_Å": "O -0.21 -0.57 0.05; O 0.21 0.57 -0.05", "film's_atoms_within_4_Å_of_that_centre": "H 2.00 -1.00 -1.56; H -2.64 1.17 0.01; H -2.52 0.68 1.69; O -1.84 0.56 -2.65; H -2.65 -1.79 -0.75; H 3.27 -0.24 -0.57; H -0.75 2.74 1.84; H 2.17 2.30 1.36; H -0.22 -3.28 -1.04; C -3.23 0.97 0.91; C 3.07 -0.75 -1.53; O -1.83 2.76 -1.25; H 0.40 3.50 0.75; H -2.78 -2.15 0.95; Si -1.53 2.15 -2.71; O 0.03 2.38 -3.01; C -0.57 3.65 1.25; C -3.38 -1.98 0.04"}}, "cell 4": {"energy_above_the_free_gas_eV": {"r²SCAN+rVV10": -0.26, "rev-vdW-DF2": -0.19, "PBE0-D3(BJ)": -0.15, "r²SCAN": -0.05}, "r²SCAN+rVV10": {"zero-point_energy_above_the_free_gas's_eV": 0.02, "gas's_wavenumbers_per_cm": [40, 60, 90, 90, 120, 1640], "gas's_bonds_Å": [1.224], "nearest_contacts_Å": "O···H 2.52, O···H 2.53, O···O 2.94, O···O 2.97, O···H 3.02, O···O 3.09", "gas's_Bader_charge": -0.03, "gas's_share_of_its_free_spin": 0.99, "from_its_centre_to_the_untouched_film's_nearest_atom_Å": 2.33, "film's_largest_move_Å": "H 0.21", "film's_strain_energy_eV": 0.02, "film's_bonds_changed": "none", "gas's_atoms_from_its_centre_Å": "O 0.47 -0.09 -0.39; O -0.47 0.09 0.39", "film's_atoms_within_4_Å_of_that_centre": "H 1.45 1.88 0.83; O -1.13 -2.77 -0.10; H 1.64 -0.59 -2.57; O -2.42 -0.28 -2.01; C 1.44 2.47 1.76; O -1.24 3.06 0.72; O 1.49 -3.09 -0.02; O -1.56 -0.49 3.06; H 2.38 1.00 -2.45; O 0.91 0.37 3.50; O -3.35 -1.40 0.21; Si -0.29 3.10 2.03; C 2.58 -0.04 -2.75; Si 0.08 -3.81 -0.37; Si -0.67 0.69 3.73; Si -2.60 -2.78 0.59; O -1.05 2.12 3.10; Si 2.16 1.29 3.00; Si -3.74 -0.53 -1.08; O -0.69 0.38 -3.88; O 3.27 0.41 2.25"}}, "cell 5": {"energy_above_the_free_gas_eV": {"r²SCAN+rVV10": -0.29, "rev-vdW-DF2": -0.25, "PBE0-D3(BJ)": -0.22, "r²SCAN": -0.09}, "r²SCAN+rVV10": {"zero-point_energy_above_the_free_gas's_eV": 0.02, "gas's_wavenumbers_per_cm": [30, 50, 60, 70, 90, 1630], "gas's_bonds_Å": [1.225], "nearest_contacts_Å": "O···H 2.65, O···H 2.91, O···O 3.06, O···H 3.12, O···O 3.13, O···O 3.27", "gas's_Bader_charge": -0.02, "gas's_share_of_its_free_spin": 0.99, "from_its_centre_to_the_untouched_film's_nearest_atom_Å": 3.05, "film's_largest_move_Å": "H 0.04", "film's_strain_energy_eV": 0.0, "film's_bonds_changed": "none", "gas's_atoms_from_its_centre_Å": "O 0.61 0.06 0.02; O -0.61 -0.06 -0.02", "film's_atoms_within_4_Å_of_that_centre": "H 2.39 -1.91 0.04; H 0.27 -2.96 0.72; O -0.14 1.74 -2.53; H -1.47 -2.69 0.87; O 0.85 -0.59 -3.18; O 0.81 0.77 3.24; O -1.65 1.33 2.75; O -0.99 -1.19 3.13; C -0.63 -3.27 1.28; Si 1.07 1.00 -3.31; O -3.55 -0.83 0.37; Si -0.71 0.31 3.61; O -2.52 -2.33 -1.55; H 0.13 3.27 1.98; H -0.08 -3.27 -2.00; O 2.51 1.43 -2.72"}}}, "run_times": ["r²SCAN+rVV10 relaxation and vibrations of the free gas, in VASP (2 atoms): 442 s on 16 vCPUs (AMD EPYC).", "single points in r²SCAN+rVV10, then rev-vdW-DF2, then r²SCAN, then PBE0-D3(BJ), in VASP, 16 runs (2 to 130 atoms): 340 to 3,128 s each on 16 vCPUs (AMD EPYC, Intel Xeon).", "r²SCAN+rVV10 relaxation of the film alone, in VASP, 8 runs (128 atoms): 177 to 540 s each on 16 vCPUs (AMD EPYC, Intel Xeon).", "the search for sites and paths with the learned potential PET-MAD-S 1.6, 5 runs (130 atoms): 3,023 to 5,218 s each on 16 vCPUs (AMD EPYC, Intel Xeon).", "r²SCAN+rVV10 relaxation of the gas at a site, in VASP, 20 runs (130 atoms): 367 to 1,333 s each on 16 vCPUs (AMD EPYC, Intel Xeon).", "r²SCAN+rVV10 search for the saddle at a top, in VASP, 12 runs (130 atoms): 623 to 2,175 s each on 16 vCPUs (AMD EPYC, Intel Xeon).", "r²SCAN+rVV10 relaxations from both sides of the highest top, in VASP, 5 runs (130 atoms): 1,948 to 5,299 s each on 16 vCPUs (AMD EPYC, Intel Xeon).", "single points in r²SCAN+rVV10, in VASP, 10 runs (128 atoms): 227 to 615 s each on 16 vCPUs (AMD EPYC, Intel Xeon).", "r²SCAN+rVV10 vibrations of the gas in the held film, in VASP, 10 runs (130 atoms): 1,145 to 2,181 s each on 16 vCPUs (AMD EPYC, Intel Xeon)."]}